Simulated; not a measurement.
{"formula": "Ag2GaBSe4", "space_group": "I-4", "property": "point defect", "of": {"defect": "Ga on Ag's site", "site": ["Ag", "2a", 0, 0, 0]}, "method": {"name": "HSE06 supercell at one k-point, with the atoms held where r²SCAN left them after a search in PBEsol, and corrected for its size", "program": "VASP 6.6.1, with our DFT code for the band gap and the permittivities, and pydefect 0.10.1 for the correction", "known_error": "This sort of defect wasn't checked systematically, but donors' levels deeper than 0.1 eV were 0.3 eV from measured ones on average, and anion vacancies' 0.5 eV."}, "notes": ["Only the nearest neighbours are listed, so longer bonds may be left out.", "The remaining notes are on the crystal's structure and ground state.", "r²SCAN puts Cu's and Ag's filled d levels too high, so such a compound's gap is typically 0.6 to 1.1 eV too narrow, and can close."], "caution": "Some of these results are doubtful; see the notes after them.", "structure": {"cell": {"a": 5.883, "c": 10.154}, "sites": [["Ag", "2a", 0, 0, 0], ["Ag", "2c", 0, 0.5, 0.25], ["Ga", "2b", 0, 0, 0.5], ["B", "2d", 0, 0.5, 0.75], ["Se", "8g", 0.1935, 0.2786, 0.6366]], "relaxed_in": "r²SCAN", "starting_structure": "a calculated one from the Alexandria database"}, "values": {"host_band_gap_eV": 1.93, "stable_charges": [2, 1, 0], "further_charges_may_be_stable": true, "transition_levels": [{"charges": "+2/+1", "above_valence_band_eV": 1.1, "below_conduction_band_eV": 0.83}, {"charges": "+1/0", "above_valence_band_eV": 1.19, "below_conduction_band_eV": 0.74}]}, "ground_state": {"method": "r²SCAN", "program": "our DFT code", "energy_above_hull_meV_per_atom": 29, "magnetic_order": "none"}, "notes_on_the_results": {"notes": ["Charges from +2 to 0 were calculated, in a supercell of 48 atoms whose images lie 10.6 Å apart. There, at one mean-value k-point, away from Γ, VASP relaxed 13 defect structures with PBEsol, and then, with r²SCAN, the best at each charge that the defect held. A relaxation stops, often at its first step in the second functional, once it is predicted to gain under 4 meV more in the first or 8 meV in the second, and that gain is counted. One that runs out of steps may have up to 50 meV left. The size correction (after Kumagai and Oba) uses a static permittivity of 10.1 to 11.0 by axis. Of two sites it is on the one that is lowest at a charge of +2, by 0.25 eV in PBEsol. Its other charges were started only there, and on another site its levels may differ.", "VASP then ran HSE06 on three of the defect's structures and on the perfect cell, with the atoms held. Those are the states that were stable in r²SCAN or might become so, and the hybrid hasn't tested any other charge. The valence-band top is the perfect cell's highest level, moved by r²SCAN's step from its k-point to the true top, and the gap of 1.9 eV is HSE06's by our DFT code.", "As the Fermi level rises through the gap, the defect's charge goes from +2 to +1, then 0. (+2/+1) lies 1.10 eV above the valence-band top and 0.83 eV below the conduction-band bottom. (+1/0) lies 1.19 eV above the valence-band top and 0.74 eV below the conduction-band bottom. No negative state was found to be stable in the gap.", "Counting from the valence-band top, the study from r²SCAN's energies, in the same gap, has (+2/+1) at 1.04 eV; (+1/0) at 1.14 eV.", "At a charge of +2, it has 4 Se at 2.48 Å, where Ag had 4 Se at 2.62 Å. At a charge of +1, with one unpaired electron and 36% of the atoms' spin on one Ga, it has 4 Se at 2.62 to 2.65 Å, where Ag had 4 Se at 2.62 Å. At a charge of 0, it has 4 Se at 2.64 to 3.19 Å, 1 Ag at 2.67 Å, 1 Ga at 3.03 Å and 1 B at 3.10 Å, where Ag had 4 Se at 2.62 Å (of which 1 Se is now 3.90 Å away), and lies 1.5 Å off the site.", "No run was made at a negative charge, since the search stops where PBEsol shows no level of the defect's own for more electrons, so such a state isn't ruled out.", "The charge +1 is stable by only 0.04 eV, which is within this method's error, so it may not be stable at all."]}, "run_times": {"this_property": ["Our DFT code, r²SCAN single point (8 atoms, 4×4×4 k-mesh): 5 s on 4 vCPUs (AMD EPYC 9R45).", "Our DFT code, HSE06 single point with band energies (8 atoms, 5×5×5 k-mesh, bands at 1 k-point): 82 s on 16 vCPUs (AMD EPYC).", "Our DFT code, r²SCAN single point with band energies (8 atoms, 5×5×5 k-mesh, bands at 4 k-points): 12 s on 4 vCPUs (AMD EPYC).", "Our DFT code, r²SCAN DFPT Γ-point phonons, permittivity and Born charges with their ground state (8 atoms, 128 k-points, 432-point k-mesh for the density and further k-points of its own for the field's response): 77 s on 16 vCPUs (AMD EPYC).", "pydefect, finite-size charge corrections, 12 runs: 2 to 4 s each on 4 vCPUs (AMD EPYC), summing to 34 s.", "Its runs, timed or not, include those on the perfect crystal, and the semilocal search for the defect's structures."]}}